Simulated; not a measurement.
{"formula": "Be2GeSiAs4", "space_group": "I-4", "property": "doping limits", "method": {"name": "r²SCAN supercells of the charged native defects, at one k-point, corrected for their size, and set against HSE06's band edges", "program": "VASP 6.6.1, with our DFT code for the band edges and the permittivity, and pydefect 0.10.1 for the correction", "known_error": "Where two crystals' limits differed by 0.75 eV or more, the one with the lower value had reached the higher measured carrier density in 26 of 26 p-type pairs, mostly against three oxides, and 36 of 47 n-type ones, and in wide gaps the limits can be too hopeful by 0.7 eV or more."}, "notes": ["The limits are from vacancies of Be, Ge, Si and As; the vacancy of a whole SiAs₄ ion; interstitial Be, Ge, Si and As; the antisites As on Be, As on Si, As on Ge, Be on As, Si on Be, Ge on Be, Be on Si, Be on Ge, Si on As, Ge on As and Ge on Si. Net charges are in brackets, with any spin. With its electrons paired, each is taken at its usual charges, or, if it has none, at growing charges of both signs, up to one that is too great for it, and beyond 4 only as far as its ions' full charges lead. Unpaired electrons are tried where one of those states has a level for them. A listed state needn't be the defect's stable one anywhere in the gap, and at a high charge may include carriers that the host traps beside it. No molecular ion was calculated as an interstitial. The supercell has 48 atoms, and its images lie 10.0 Å apart. There, at one mean-value k-point, away from Γ, VASP relaxed 94 defect structures with PBEsol, and then, with r²SCAN, each defect's best at each charge that it held. A relaxation stops, often at its first step in the second functional, once it is predicted to gain under 4 meV more in the first or 8 meV in the second, and that gain is counted. One that runs out of steps may have up to 50 meV left. The size correction (after Kumagai and Oba) uses a static permittivity of 11.3 to 11.6 by axis.", "A limit is the Fermi level at which the first of these native defects costs nothing, and says nothing of whether a dopant dissolves or is shallow."], "values": {"host_band_gap_eV": 1.26, "p_type_limit_above_valence_band_eV": -0.41, "n_type_limit_below_conduction_band_eV": -0.03, "growth_for_these_limits": "the best for each doping"}, "structure": {"cell": {"a": 5.367, "c": 10.745}, "sites": [["Be", "2a", 0, 0, 0], ["Be", "2c", 0, 0.5, 0.25], ["Ge", "2b", 0, 0, 0.5], ["Si", "2d", 0, 0.5, 0.75], ["As", "8g", 0.2274, 0.2441, 0.1273]], "relaxed_in": "r²SCAN", "starting_structure": "a calculated one from the Open Quantum Materials Database"}, "ground_state": {"method": "r²SCAN", "program": "our DFT code", "energy_above_hull_meV_per_atom": 0, "magnetic_order": "none"}, "notes_on_the_results": {"notes": ["Aligned by the mean electrostatic potential, HSE06's valence-band top lies 0.21 eV below r²SCAN's, and its conduction-band bottom 0.17 eV above r²SCAN's, whose gap is 0.87 eV with the supercell's settings. The chemical potentials are bounded by the crystal's competing phases, calculated in our DFT code with r²SCAN at 0 K. Any lower form of its own formula is ignored.", "p-type limit: −0.41 eV, counted from the valence-band top into the gap, and so inside the band. Only with the Fermi level there would As on Si (+) and Ge on Be (2+) cost nothing. This is in the growth that favours p-type doping most, with chemical potentials, counted from the elements at 0 K, of −0.09 eV for Be, −0.25 eV for Ge, −0.46 eV for Si and −0.32 eV for As, in equilibrium with solid BeGeAs₂ from the Materials Project, solid BeSiAs₂ from the Materials Project and solid Be₃As₂ from our own calculations. The limit depends on how stable solid Be₃As₂ really is, for which only a predicted structure was used.", "In that growth, with the Fermi level at the valence-band top, the formation energies, in the order in which the donors would pin it, are 0.41 eV for As on Si (+), 0.83 eV for Ge on Be (2+), 0.85 eV for Si on Be (2+), 0.43 eV for As on Ge (+), 1.54 eV for interstitial Be (2+), 2.31 eV for As on Be (3+), 2.18 eV for As on Be (2+, spin 1/2), 4.39 eV for interstitial As (3+), 6.17 eV for interstitial Si (4+), 11.48 eV for the SiAs₄ vacancy (7+, spin 1/2), 4.96 eV for interstitial Si (3+, spin 1/2), 13.23 eV for the SiAs₄ vacancy (8+), 1.82 eV for Ge on Be (+, spin 1/2), 3.91 eV for interstitial Ge (2+), 4.09 eV for interstitial Si (2+), 4.11 eV for interstitial As (2+, spin 1/2), 2.45 eV for the As vacancy (+), 2.46 eV for As on Be (+), 2.65 eV for Be on As (+), 3.95 eV for interstitial As (+), 4.89 eV for interstitial Ge (+, spin 1/2) and 5.03 eV for interstitial Si (+, spin 1/2). Where a defect costs more at a greater charge, by these energies it never takes that charge with the Fermi level in the gap. As on Si (+) has 4 As at 2.45 Å, where Si had 4 As at 2.37 Å.", "n-type limit: −0.03 eV, counted from the conduction-band bottom into the gap, and so inside the band. Only with the Fermi level there would Be on Ge (2−) and Be on Si (2−) cost nothing. By HSE06's edges that is too near the edge to tell whether n-type doping is hindered. This is in the growth that favours n-type doping most, with chemical potentials, counted from the elements at 0 K, of −0.78 eV for Be, −0.05 eV for Ge, −0.26 eV for Si and −0.07 eV for As, in equilibrium with solid BeGeAs₂ from the Materials Project, solid BeSiAs₂ from the Materials Project, solid GeAs₂ from the Materials Project and solid GeAs from the Materials Project.", "In that growth, with the Fermi level at the conduction-band bottom, the formation energies, in the order in which the acceptors would pin it, are 0.06 eV for Be on Ge (2−), 0.06 eV for Be on Si (2−), 0.58 eV for the Be vacancy (2−), 0.70 eV for Ge on As (−), 3.23 eV for the Si vacancy (4−), 2.53 eV for the Ge vacancy (3−, spin 1/2), 3.48 eV for the Ge vacancy (4−), 2.61 eV for the Si vacancy (3−, spin 1/2), 1.03 eV for Si on As (−), 1.11 eV for the Be vacancy (−, spin 1/2), 1.12 eV for Be on Si (−, spin 1/2), 1.12 eV for Be on Ge (−, spin 1/2), 2.46 eV for the Ge vacancy (2−, spin 1), 2.52 eV for the Si vacancy (2−, spin 1), 4.94 eV for Be on As (3−), 5.30 eV for interstitial As (3−), 3.72 eV for Be on As (2−, spin 1/2), 2.63 eV for the As vacancy (−), 2.73 eV for the Ge vacancy (−, spin 3/2), 2.78 eV for the Si vacancy (−, spin 3/2), 3.52 eV for Be on As (−, spin 1) and 3.65 eV for interstitial As (−). Where a defect costs more at a greater charge, by these energies it never takes that charge with the Fermi level in the gap. Be on Ge (2−) has 4 As at 2.27 Å, where Ge had 4 As at 2.43 Å.", "The As vacancy (3+), the As vacancy (2+), interstitial Ge (4+), interstitial Ge (3+), Be on As (3+) and Be on As (2+) are left out, since each doesn't hold that charge here, and takes electrons from the valence band or from distant atoms. The As vacancy (3−), the As vacancy (2−), interstitial As (2−), Ge on Si (2−) and Ge on Si (−) are left out, since each doesn't hold that charge here, and gives electrons to the conduction band or to distant atoms. Whether a defect holds a charge was tested only in PBEsol or r²SCAN, so a state that is left out might be held with the Fermi level between r²SCAN's band edge and HSE06's. Both limits lie beyond r²SCAN's own band edges, so such a state could pin the Fermi level sooner. A hole or an electron in a wide orbital that is made of a band's own states is taken to move with that band's edge from r²SCAN to HSE06. The formation energies above include that change, which is 0.43 eV for interstitial Si (4+), 0.21 eV for interstitial Si (3+, spin 1/2), 0.17 eV for interstitial Si (+, spin 1/2), 0.17 eV for interstitial Ge (+, spin 1/2), 0.17 eV for Ge on Be (+, spin 1/2), 0.34 eV for the Ge vacancy (4−), 0.34 eV for interstitial As (3−), 0.34 eV for Be on As (3−), 0.21 eV for Be on Si (−, spin 1/2) and 0.21 eV for Be on Ge (−, spin 1/2).", "The remaining notes are on the crystal's structure and ground state.", "At its size, the gap in r²SCAN is typically 20 to 40% too narrow, by our tests, and can be under half the real one."]}, "run_times": {"this_property": ["Our DFT code, r²SCAN single point (8 atoms, 75 k-points): 5 s on 4 vCPUs (AMD EPYC).", "Our DFT code, HSE06 single point with band energies (8 atoms, 5×5×5 k-mesh, bands at 2 k-points): 59 s on 16 vCPUs (AMD EPYC).", "Our DFT code, r²SCAN single point with band energies (8 atoms, 128 k-points, bands at 4 k-points): 10 s on 4 vCPUs (AMD EPYC).", "Our DFT code, r²SCAN DFPT Γ-point phonons, permittivity and Born charges with their ground state (8 atoms, 128 k-points, 432-point k-mesh for the density and further k-points of its own for the field's response): 75 s on 16 vCPUs (AMD EPYC).", "pydefect, finite-size charge corrections, 144 runs: 2 to 3 s each on 4 vCPUs, summing to 4.8 min.", "Its runs, timed or not, include those on the perfect crystal, and any on an element, but not those behind its hull of competing phases."]}}